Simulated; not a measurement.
{"formula": "CsAl2P5O16", "space_group": "Pc", "property": "relaxed structure and formation energy", "method": {"name": "r²SCAN", "program": "dft", "known_error": "On oxides and halides in our tests, it missed measured formation enthalpies by 0.07 eV per atom and volumes by 1% on average. Its competing phases and elements may have used any of our builds. Put on one zero, their energies agreed within 0.13 meV per atom in nine of ten, but about one magnetic run in fifty ended in another state."}, "notes": ["A learned potential took the relaxation's first steps, and DFT finished it. No distortion of lower symmetry was looked for, except any that an order of spins or orbitals brings, so the crystal may be unstable against one.", "The hull is built from a list of measured and predicted phases of these elements, in the same method. Most of those were relaxed by a learned potential and then loosely by DFT, which in a few left the potential's cell as it was.", "A label such as Al1 counts that element's sites, in the structure's order.", "The formation energy is relative to bcc Cs, fcc Al, black P (measured enthalpies usually start from red P or else from white P, which lies higher) and O₂ molecules.", "Our list of phases has no other structure of this formula, so none was compared.", "The gap in r²SCAN is typically 20 to 30% too narrow, by our tests."], "structure": {"cell": {"a": 7.421, "b": 9.138, "c": 10.114, "beta": 112.45}, "sites": [["Cs", "2a", -0.0009, 0.1967, 0.0006], ["Al", "2a", 0.0663, 0.369, 0.6098], ["Al", "2a", 0.62, 0.1392, 0.2089], ["P", "2a", 0.384, 0.1431, 0.6176], ["P", "2a", 0.4249, 0.2972, 0.8759], ["P", "2a", 0.4765, 0.4539, 0.2373], ["P", "2a", 0.717, 0.127, 0.5421], ["P", "2a", 0.8741, 0.4161, 0.2741], ["O", "2a", 0.1837, 0.2058, 0.5536], ["O", "2a", 0.2072, 0.2991, 0.8053], ["O", "2a", 0.2993, 0.4817, 0.625], ["O", "2a", 0.3941, 0.0193, 0.1436], ["O", "2a", 0.4793, 0.2925, 0.2608], ["O", "2a", 0.5015, 0.1885, 0.5243], ["O", "2a", 0.5077, 0.2195, 0.7689], ["O", "2a", 0.5085, 0.4602, 0.8844], ["O", "2a", 0.5159, 0.2282, 0.0177], ["O", "2a", 0.6631, 0.5007, 0.7077], ["O", "2a", 0.6968, 0.0694, 0.3969], ["O", "2a", 0.7577, 0.0061, 0.6527], ["O", "2a", 0.8356, 0.2547, 0.2472], ["O", "2a", 0.853, 0.2548, 0.5951], ["O", "2a", 0.9562, 0.4539, 0.4309], ["O", "2a", 0.9854, 0.4748, 0.1893]], "relaxed_in": "r²SCAN", "before_relaxation": {"source": "a guess, made by putting other elements into another crystal's structure, and relaxing or resizing it with learned potentials", "space_group": "Pc", "cell": {"a": 7.448, "b": 9.218, "c": 10.197, "beta": 112.28}, "sites": [["Cs", "2a", 0, 0.1984, 0], ["Al", "2a", 0.0663, 0.3677, 0.6108], ["Al", "2a", 0.6192, 0.1408, 0.2076], ["P", "2a", 0.3868, 0.1431, 0.6204], ["P", "2a", 0.4244, 0.2978, 0.8757], ["P", "2a", 0.4755, 0.4547, 0.2373], ["P", "2a", 0.7178, 0.1265, 0.542], ["P", "2a", 0.8735, 0.4157, 0.2742], ["O", "2a", 0.187, 0.205, 0.5576], ["O", "2a", 0.2081, 0.3005, 0.8053], ["O", "2a", 0.2984, 0.4808, 0.6264], ["O", "2a", 0.3974, 0.0184, 0.1453], ["O", "2a", 0.4777, 0.2942, 0.2587], ["O", "2a", 0.5041, 0.1896, 0.5279], ["O", "2a", 0.5091, 0.2189, 0.7708], ["O", "2a", 0.5091, 0.4592, 0.8836], ["O", "2a", 0.5134, 0.2293, 0.0168], ["O", "2a", 0.6636, 0.4999, 0.71], ["O", "2a", 0.6951, 0.074, 0.396], ["O", "2a", 0.7558, 0.0039, 0.6491], ["O", "2a", 0.8327, 0.2564, 0.2432], ["O", "2a", 0.8555, 0.2521, 0.5973], ["O", "2a", 0.9565, 0.4483, 0.4309], ["O", "2a", 0.9829, 0.4776, 0.1898]]}}, "values": {"formation_energy_eV_per_atom": -2.632, "energy_above_hull_meV_per_atom": 0, "cohesive_energy_eV_per_atom": 5.56, "band_gap_eV": 6.21, "gap_is_direct": true, "least_direct_gap_eV": 6.21, "density_g_per_cm3": 3.13, "volume_Å3_per_atom": 13.2, "magnetic_order": "none", "dimensions_of_bonding": 3, "is_polar": true, "nearest_neighbours_Å": {"P–O": 1.47, "Al–O": 1.83, "Cs–O": 3.08}, "neighbours": {"Cs": "15 O at 3.08 to 3.89 Å [2 more O at 4.13 to 4.14 Å]", "Al1 and Al2": "6 O at 1.83 to 1.97 Å [AlO₆ octahedron, angles 84 to 97°]", "P1, P2, P3, P4 and P5": "4 O at 1.47 to 1.64 Å", "O1 and O5": "1 P at 1.49 Å, 1 Al at 1.92 to 1.94 Å (P–O–Al 130 to 131°) and 1 Cs at 3.64 to 3.89 Å", "O2, O4, O11, O13, O15 and O16": "1 P at 1.50 to 1.51 Å, 1 Al at 1.83 to 1.96 Å (P–O–Al 123 to 150°) and 1 Cs at 3.08 to 3.26 Å", "O3, O9 and O14": "1 P at 1.47 to 1.50 Å and 1 Al at 1.85 to 1.97 Å (P–O–Al 139 to 176°)", "O6, O8 and O10": "2 P at 1.57 to 1.64 Å (119 to 126° apart)", "O7": "2 P at 1.60 and 1.61 Å (127° apart) and 1 Cs at 3.51 Å", "O12": "1 P at 1.52 Å, 1 Al at 1.89 Å (P–O–Al 139°) and 2 Cs at 3.33 and 3.72 Å"}, "shortest_distances_of_other_pairs_Å": {"Cs–P": 3.74}, "lowest_mixture_of_other_formulas": [{"formula": "AlP3O9", "space_group": "P2_1/c", "share_of_atoms": 0.542, "formation_energy_eV_per_atom": -2.554, "structure_is_from": "the Materials Project"}, {"formula": "CsAlP2O7", "space_group": "P2_1/c", "share_of_atoms": 0.458, "formation_energy_eV_per_atom": -2.704, "structure_is_by_analogy": true}], "energy_above_that_mixture_meV_per_atom": -9}, "notes_on_the_results": {"notes": ["Through its 6 O, each Al shares corners with 6 P. Through their 4 O, P1 to P3 each share corners with 2 Al and 2 P (P–O–P 119 to 127°). Through their 4 O, P4 and P5 each share corners with 3 Al and 1 P (P–O–P 125 to 126°). That count leaves out Cs.", "The relaxed crystal is itself among the listed phases, one built by analogy with a form of CsGa₂P₅O₁₆.", "No moments survive from a start with parallel spins.", "The band gap is direct, at Γ."]}, "run_times": {"relaxation_and_ground_state": ["The learned potential PET-MAD, first guess at the structure, which DFT may not use (48 atoms): 28 s on 4 vCPUs (AMD EPYC).", "r²SCAN single point, 2 runs (48 atoms): 28 s (20 k-points, spin-polarised) and 41 s (60 k-points) on 16 vCPUs (Intel Xeon).", "r²SCAN relaxation (48 atoms, 20 k-points, 5 steps): 40 s on 16 vCPUs (Intel Xeon).", "r²SCAN single point with band energies, 2 runs (48 atoms, 20 k-points): 38 s (bands at 5 k-points) and 51 s (bands at 68 k-points) on 16 vCPUs (Intel Xeon).", "Together these used 55 vCPU-minutes."]}}